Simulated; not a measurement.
{"formula": "NaMo2O2(PO4)(P2O7)", "space_group": "P2_1/c", "property": "relaxed structure and formation energy", "method": {"name": "r²SCAN+U (U = 2.7 eV on Mo)", "program": "dft", "known_error": "On oxides and halides with a U in our tests, it missed measured formation enthalpies by 0.03 eV per atom and volumes by 1% on average. Its competing phases and elements may have used any of our builds. Put on one zero, their energies agreed within 0.13 meV per atom in nine of ten, but about one magnetic run in fifty ended in another state."}, "notes": ["A learned potential took the relaxation's first steps, and DFT finished it. No distortion of lower symmetry was looked for, except any that an order of spins or orbitals brings, so the crystal may be unstable against one.", "The hull is built from a list of measured and predicted phases of these elements, in the same method. Most of those were relaxed by a learned potential and then loosely by DFT, which in a few left the potential's cell as it was.", "The energies of the metals with a U, and of O₂, F₂ and Cl₂, each have a shift that is fitted to measured formation enthalpies.", "A label such as Mo1 counts that element's sites, in the structure's order.", "The formation energy is relative to bcc Na, Mo's fitted energy, black P (measured enthalpies usually start from red P or else from white P, which lies higher) and O₂'s fitted energy.", "The gap in r²SCAN+U may be too narrow, but a U on Mo or W can also open a gap in a crystal that is really a metal.", "r²SCAN+U can choose the wrong magnetic order, or give one to a crystal that really has none.", "A U can give moments to a compound with one d electron that really has none, as it does the metal SrVO₃, and VO₂, whose ions really pair."], "caution": "Some of these results are doubtful; see the notes after them.", "values": {"formation_energy_eV_per_atom": -2.321, "energy_above_hull_meV_per_atom": 0, "band_gap_eV": 2.34, "gap_is_direct": false, "least_direct_gap_eV": 2.55, "density_g_per_cm3": 3.43, "volume_Å3_per_atom": 13.13, "magnetic_order": "ferrimagnetic", "kind_of_order_is_decided_in_this_method": true, "net_moment_μB_per_formula_unit": 0.0, "dimensions_of_bonding": 3, "is_polar": false, "nearest_neighbours_Å": {"P–O": 1.5, "Mo–O": 1.67, "Na–O": 2.35}, "neighbours": {"Na": "7 O at 2.35 to 2.86 Å [1 more O at 3.29 Å]", "Mo1 and Mo2": "6 O (1 at 1.67 and 5 at 2.00 to 2.24 Å) [MoO₆ octahedron, uneven bonds, angles 79 to 102°]", "P1, P2 and P3": "4 O at 1.50 to 1.63 Å", "O1, O3, O4, O11, O12 and O13": "1 P at 1.51 to 1.54 Å and 1 Mo at 2.00 to 2.03 Å (P–O–Mo 133 to 154°)", "O2 and O8": "1 P at 1.50 to 1.53 Å, 1 Mo at 2.05 to 2.15 Å (P–O–Mo 142 to 152°) and 1 Na at 2.61 to 2.86 Å", "O5 and O7": "1 Mo at 1.67 Å and 1 Na at 2.35 to 2.47 Å", "O6": "2 P at 1.60 and 1.63 Å (127° apart) and 1 Na at 2.68 Å", "O9 and O10": "1 P at 1.51 to 1.55 Å, 1 Mo at 2.02 to 2.24 Å and 1 Na at 2.40 to 2.46 Å"}, "shortest_distances_of_other_pairs_Å": {"Na–P": 3.09, "Na–Mo": 3.89}, "lowest_mixture_of_other_formulas": [{"formula": "NaMoO(P2O7)", "space_group": "P2_12_12_1", "share_of_atoms": 0.632, "formation_energy_eV_per_atom": -2.354, "structure_is_from": "the Materials Project"}, {"formula": "MoO(PO4)", "space_group": "P4/n", "share_of_atoms": 0.368, "formation_energy_eV_per_atom": -2.251, "structure_is_from": "the Materials Project"}], "energy_above_that_mixture_meV_per_atom": -6}, "measured": ["Measured at an unlisted temperature: a = 6.368 Å, b = 22.255 Å, c = 8.617 Å and β = 126.14° (Journal of Solid State Chemistry, 1990; COD 1001446). The relaxed volume is 1.1% larger. In the measured cell, the relaxed fractional coordinates put every atom within 0.12 Å of its measured place.", "Measured: volume 12.98 Å³/atom (diffraction)."], "structure": {"cell": {"a": 6.389, "b": 22.419, "c": 8.621, "beta": 126.12}, "sites": [["Na", "4e", 0.0281, 0.1332, 0.207], ["Mo", "4e", 0.252, 0.7082, 0.0375], ["Mo", "4e", 0.4447, 0.0641, 0.7195], ["P", "4e", 0.0208, 0.099, 0.8008], ["P", "4e", 0.3605, 0.2035, 0.5878], ["P", "4e", 0.4677, 0.5823, 0.3455], ["O", "4e", 0.0553, 0.6602, 0.7897], ["O", "4e", 0.0644, 0.2068, 0.4573], ["O", "4e", 0.1319, 0.0581, 0.7256], ["O", "4e", 0.1891, 0.5667, 0.7014], ["O", "4e", 0.1805, 0.7236, 0.4418], ["O", "4e", 0.2439, 0.1113, 0.0238], ["O", "4e", 0.2745, 0.0633, 0.48], ["O", "4e", 0.3107, 0.6243, 0.1789], ["O", "4e", 0.3684, 0.5772, 0.4669], ["O", "4e", 0.4269, 0.1884, 0.4456], ["O", "4e", 0.4532, 0.1539, 0.7379], ["O", "4e", 0.4921, 0.0228, 0.2181], ["O", "4e", 0.4914, 0.238, 0.1889]], "relaxed_in": "r²SCAN+U (U = 2.7 eV on Mo)", "before_relaxation": {"source": "a measured one from the Crystallography Open Database", "space_group": "P2_1/c", "cell": {"a": 6.368, "b": 22.255, "c": 8.617, "beta": 126.14}, "sites": [["Na", "4e", 0.0339, 0.1306, 0.1984], ["Mo", "4e", 0.2559, 0.7083, 0.0417], ["Mo", "4e", 0.448, 0.0635, 0.7207], ["P", "4e", 0.0208, 0.0995, 0.7976], ["P", "4e", 0.3561, 0.2036, 0.583], ["P", "4e", 0.4681, 0.5827, 0.3484], ["O", "4e", 0.059, 0.6608, 0.7953], ["O", "4e", 0.06, 0.2076, 0.454], ["O", "4e", 0.132, 0.0582, 0.723], ["O", "4e", 0.186, 0.5673, 0.7], ["O", "4e", 0.189, 0.7236, 0.443], ["O", "4e", 0.247, 0.113, 0.0188], ["O", "4e", 0.284, 0.0592, 0.481], ["O", "4e", 0.309, 0.6243, 0.18], ["O", "4e", 0.366, 0.5771, 0.4668], ["O", "4e", 0.422, 0.1876, 0.44], ["O", "4e", 0.447, 0.1525, 0.7309], ["O", "4e", 0.482, 0.0225, 0.209], ["O", "4e", 0.49, 0.2376, 0.186]]}}, "notes_on_the_results": {"notes": ["Through its 7 O, Na shares edges with 1 Mo and 2 P, and corners with 4 Mo and 2 P. Through its 6 O, Mo1 shares an edge with 1 Na, and corners with 2 Na and 5 P. Through its 6 O, Mo2 shares corners with 2 Na and 5 P. Through its 4 O, P1 shares corners with 1 Na, 3 Mo and 1 P (P–O–P 127°). Through its 4 O, P2 shares an edge with 1 Na, and corners with 4 Mo. Through its 4 O, P3 shares an edge with 1 Na, and corners with 1 Na, 3 Mo and 1 P (P–O–P 127°).", "Another structure of this formula, one from the Materials Project in space group P-1, lies 6 meV per atom above the crystal.", "The relaxed crystal is itself among the listed phases, one from the Materials Project, and the Materials Project or the COD lists a sample in its space group.", "Its opposed Mo moments are equal, as in an antiferromagnet, and it counts as ferrimagnetic only because no symmetry relates their sites.", "Occupations of the d shells' natural orbitals, out of 1 for each spin, with U = 2.7 eV on Mo: Mo1, majority 0.98, 0.41, 0.37, 0.36, 0.31 and minority 0.38, 0.32, 0.30, 0.29, 0.16; Mo2, majority 0.97, 0.41, 0.37, 0.36, 0.31 and minority 0.38, 0.32, 0.31, 0.30, 0.16.", "The electrons with a U may settle in several states, and this is the lowest that a search found in this cell.", "The band gap runs from the top of the valence bands at Γ in the spin of the positive moments to the bottom of the conduction bands at the zone-boundary point k = (0.5, 0.5, −0.5) in the other. The least direct gap within one spin lies at Γ. Here k is in the reciprocal axes of the conventional cell."]}, "run_times": {"relaxation_and_ground_state": ["The learned potential PET-MAD, first guess at the structure, which DFT may not use (76 atoms): 22 s on 4 vCPUs (Intel Xeon).", "r²SCAN+U single point, 54 runs: from 17 s (76 atoms, 12 k-points, light settings) to 1.8 min (152 atoms, 6 k-points, spin-polarised, light settings) on 16 vCPUs, summing to 36 min.", "r²SCAN+U search for the lowest filling of the orbitals, 2 runs (76 atoms, 6 k-points, spin-polarised, light settings): 44 s to 3.0 min each on 16 vCPUs (AMD EPYC).", "r²SCAN+U relaxation (76 atoms, 12 k-points, spin-polarised, 8 steps): 61 s on 16 vCPUs (AMD EPYC).", "r²SCAN+U single point with band energies, 2 runs (76 atoms, 40 k-points, spin-polarised): 94 s (bands at 17 k-points) and 2.2 min (bands at 44 k-points) on 16 vCPUs (AMD EPYC).", "Together these used 12 vCPU-hours."]}}